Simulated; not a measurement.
{"step": "Ti(CH3)Cl3* → Ti(CH3)Cl2* + Cl*", "covered_by": "I*, 8 in the cell, or 5.9 a nm²", "face": "C54-TiSi₂(111)", "about": "Part of a network of reactions for the thermal atomic layer deposition of TiSi2 on itself. The slab was cut from the crystal at rev-vdW-DF2's lattice (a = 4.805, b = 8.267, c = 8.541 Å), and is 6.9 Å thick, with its lowest 42% of atoms held and Si outermost. In rev-vdW-DF2 it had the lowest surface energy of 26 endings of 9 low-index faces that aren't polar, each in its smallest cell, at chemical potentials midway between those of the film's equilibria with its two neighbouring solids. In rev-vdW-DF2's tests of this slab with Cl, CO and an adatom, a finer k-mesh than the energies' moved an energy of adsorption by up to 0.01 eV (1.1%), a wider cell (where the site was the same) by 0.006 eV (0.5%), and more held layers by 0.04 eV (3.5%), where the percentages are of those energies' mean size. The film is taken to be this form of the crystal, though it may grow in another, or be amorphous.", "method": "Plane-wave PAW DFT in our DFT code. rev-vdW-DF2 made the structures and vibrations, from starts that learned potentials proposed, and r²SCAN+rVV10, optB88-vdW and RPBE are single points on those structures. optB88-vdW is close kin to rev-vdW-DF2, so their agreement shows little. RPBE has no dispersion, so it binds large fragments too weakly, to the slab and to each other. A star marks what is adsorbed. Energies are electronic, with no zero-point energy unless they say so. PET-MAD ran with D3 dispersion. The slab is Ti24Si48, with its lowest 30 atoms held, in a cell of 1.36 nm² by 27.5 Å, with a dipole correction. Its k-mesh is 2×2 shifted for structures and 3×3 for energies, which are extrapolated from a Gaussian smearing of 0.2 eV. Each energy had a search for lower electronic states. rev-vdW-DF2's also tested for a magnet, and the other methods have spin only where it found one. In a bond or a structure the slab's atoms are marked (s) and the layer's (l), and z is from the slab's highest atom under the layer alone. Atoms count as bonded within 1.22 times the sum of their covalent radii plus 0.1 Å, and hollows of different stacking aren't told apart. Wavenumbers are with the slab held still, so by the reduced mass the stretch of a bond to one of its atoms is too low, by up to about half where that atom is much the lighter. The layer is held still too, so the stretch of a heavy atom's bond to one of its light atoms can be several times too low. The layer's copies are spectators, and whatever the equation names is added to them. Every structure has that same count, which stay whole on the slab but are arranged anew, and its energy is taken against the layer alone, as its own search arranged it, which needn't be the lowest way. What is added can squeeze the spectators into the rest of a small cell, which can cost more than on a wide face at this coverage. Only a metal atom that is added, bare or in a complex, may bond to spectators, and not if one of its ligands is their like. Any other bond to one counts as another species, and so as another step. Whether such a layer would form, or last at a process's temperature, isn't tested here. Each reactant and product is at its lowest found, in a cell of its own with the whole layer. But Ti(CH3)Cl3* was sought by landing the free molecule, so a lower form may lie behind a barrier. A path may pass through such a form, and the values still count from the given one.", "the_layer_alone_in_rev-vdW-DF2": {"copies_by_their_bonds": {"I to 1 Si and 1 Ti": 6, "I to 1 Si": 2}}, "search": "The learned potential PET-MAD began 18 scans and 40 guesses with the bonds half made, tried tops in 64 further arrangements of the spectators, and refined the lowest. DFT tried 1 of its lowest paths, and a lower one may exist. Moves between sites, of the spectators too, are taken to be faster than the step.", "known_errors": ["Against 15 barriers of small molecules on Ru, Rh, Ir and NiAl, derived from measurements (three are those of functionals that match molecular beams, one of them RPBE), the mean absolute error was 0.41 eV (46% of the mean size) in rev-vdW-DF2, 0.50 (55%) in r²SCAN+rVV10, 0.35 (39%) in optB88-vdW and 0.16 (18%) in RPBE. On average rev-vdW-DF2 put the 7 from the gas 0.56 eV (77%) too low, the 5 splittings on the surface 0.29 eV (31%) too low and the 3 recombinations 0.28 eV (22%) too high. In rev-vdW-DF2, 29 differences between them of over 0.2 eV (0.87 on average) were 58% off, and 86% had the right sign. So rev-vdW-DF2 missed our pass mark (0.2 eV and 25%, with differences under 50% off and 85% right in sign). RPBE met it. Trends between faces are barely tested. No measured case had a halogen, a precursor or a large ligand, or was on Mo or a silicide.", "In all 26 whole reactions that were checked against tabulated enthalpies (of metal halides, carbonyls and RuO₄), all four methods put the way from the gaseous precursor to the film too far uphill, by a mean 1.6 to 1.9 eV a molecule (47% to 57% of the mean size). Their spread doesn't show this error, and how it's shared among the steps is unknown.", "That check is of clean faces. Among spectators only two values were checked, water's binding among O on Ru and CO's barrier to burning among O on Rh (with 0.44 of a layer, against the measured 0.5), and the mean absolute error was 0.18 eV (20% of the mean size) in rev-vdW-DF2, 0.33 (37%) in r²SCAN+rVV10, 0.18 (21%) in optB88-vdW and 0.27 (30%) in RPBE. These are too few for a pass.", "A lower arrangement may exist. A fragment that is no step's reactant has seldom had such a start.", "Of 161 random states and tops on covered faces, a search twice as long from another seed found one lower by over 0.1 eV for 29 (18%), by 1.12 eV at most, and only a higher one for 25. It found one for 1 of the 2 that had none.", "In 14 random cases with no spin in the narrower cells, VASP's r²SCAN+rVV10 gave the saddles' heights over their two ends within 0.008 eV of this program's on average (1.0% of their mean size), and 0.04 eV at worst."], "outcome": "The top is a saddle that was converged on DFT's forces, with a negative curvature along its mode. DFT relaxations from its two sides gave the structures before and after it. Those could stop at 0.05 eV/Å, so either may be a shelf and no true minimum.", "top_above_the_reactants_eV": {"covered": {"rev-vdW-DF2": 0.38, "r²SCAN+rVV10": 0.35, "optB88-vdW": 0.39, "RPBE": 0.64, "range": "0.29 eV, 66% of their mean size (0.04 eV without RPBE)"}, "clean": {"rev-vdW-DF2": 0.78, "r²SCAN+rVV10": 0.8, "optB88-vdW": 0.8, "RPBE": 0.89}}, "top_above_the_free_molecule_eV": {"covered": {"rev-vdW-DF2": -0.08, "r²SCAN+rVV10": -0.1, "optB88-vdW": -0.24, "RPBE": 1.11, "range": "1.35 eV, 353% of their mean size (0.16 eV without RPBE)", "signs": "differ, but only by RPBE's"}, "clean": {"rev-vdW-DF2": -0.32, "r²SCAN+rVV10": -0.29, "optB88-vdW": -0.34, "RPBE": 0.98}}, "rise_of_the_top_from_the_clean_face_eV": {"rev-vdW-DF2": 0.24, "r²SCAN+rVV10": 0.18, "optB88-vdW": 0.1, "RPBE": 0.13, "range": "0.14 eV, 86% of their mean size (0.14 eV without RPBE)", "signs": "agree"}, "rates": {"about": "By transition-state theory, at kT/h over the highest in free energy of the top and the two sides, with no tunnelling, diffusion or count of equivalent paths. Where two fragments meet, a constant is per site, and is to be multiplied by both coverages. The adsorbate's atoms vibrate harmonically on a rigid slab, with imaginary modes and those under 50 cm⁻¹ raised to that, which understates the entropy of what is loosely bound. They leave out the layer's own vibrations and the entropy of its arrangements. The products apart have no energy here, so no rise to them is counted.", "°C": [200, 300, 400], "forward": {"rev-vdW-DF2_zero_point_change_to_the_top_eV": 0.0, "rev-vdW-DF2_prefactor_over_the_top_at_300_°C_per_s": "4.4e+11", "log10_rate_constant_per_s": {"rev-vdW-DF2": [7.6, 8.3, 8.8], "r²SCAN+rVV10": [7.9, 8.6, 9.0], "optB88-vdW": [7.5, 8.2, 8.7], "RPBE": [4.9, 6.1, 6.9], "range": [3.0, 2.5, 2.1], "range_without_RPBE": [0.4, 0.4, 0.3]}}, "from_the_gas": {"about": "Of an ideal gas that is trapped at every collision, and then either leaves or takes this step, on 15 sites a nm². It assumes a free way to where the path begins, which may be a ready hole in the layer, so the real chance may be orders of magnitude lower.", "collisions_per_site_and_s_at_10_Pa": [6200.0, 5600.0, 5200.0], "log10_chance_per_collision_if_the_way_in_is_free": {"rev-vdW-DF2": [-4.6, -4.5, -4.5], "r²SCAN+rVV10": [-4.4, -4.4, -4.3], "optB88-vdW": [-2.9, -3.2, -3.3], "RPBE": [-17.3, -15.0, -13.4], "range": [14.4, 11.8, 10.1], "range_without_RPBE": [1.7, 1.3, 1.2]}}}, "in_rev-vdW-DF2": {"apart": {"Ti(CH3)Cl3*": "it lies clear of the slab", "Cl*": "Cl to 1 Si"}, "along_the_path": {"before": {"eV_against_the_top_on_the_structures_mesh": -0.02, "parting_Ti1–Cl6_Å": 2.66, "bonded": "Cl to 1 Si; Ti to a spectator's I (×2)"}, "top": {"eV_against_the_top_on_the_structures_mesh": 0.0, "parting_Ti1–Cl6_Å": 3.2, "bonded": "Cl to 1 Si; Ti to a spectator's I (×2)"}, "after": {"eV_against_the_top_on_the_structures_mesh": 0.0, "parting_Ti1–Cl6_Å": 3.59, "bonded": "Cl to 1 Si; Ti to a spectator's I (×2)"}}, "at_the_top": {"bonds_to_the_slab_Å": {"Cl6–Si(s)": [2.17]}, "own_bonds_Å": {"Ti1–C2": 2.08, "C2–H3": 1.1, "C2–H4": 1.1, "C2–H5": 1.1, "Ti1–Cl7": 2.19, "Ti1–Cl8": 2.22}, "bader_charge_e": -0.31, "bader_charges_e": {"Ti1": 1.79, "C2": -0.41, "H3": 0.02, "H4": 0.02, "H5": 0.03, "Cl6": -0.73, "Cl7": -0.5, "Cl8": -0.53}, "work_function_eV": {"the_layer_alone": 4.99, "with_it": 5.24}, "wavenumbers_cm-1": "6i 40 53 74 82 96 113 126 135 151 163 207 265 393 426 494 538 552 1095 1358 1363 2928 3022 3037", "to_the_nearest_spectators_Å": ["Ti1–I(l) 2.86", "Ti1–I(l) 2.89", "Cl6–I(l) 3.90"], "structure_Å": "Ti1 0.00 0.00 3.89; C2 -1.56 0.96 4.88; H3 -2.47 0.98 4.26; H4 -1.27 1.98 5.16; H5 -1.73 0.36 5.78; Cl6 -2.44 -0.82 1.99; Cl7 1.76 0.45 5.11; Cl8 -0.46 -2.09 4.47; Si(s) -1.94 -1.45 -0.02; I(l) 0.17 2.43 2.40; I(l) 1.18 -1.01 1.45; I(l) -1.47 -4.52 1.28"}}, "notes": ["Ti(CH3)Cl3* is bound differently on the clean face (Ti to 3 Si and 1 Ti; C to 1 Si; Cl to 1 Si), so the two faces' values are of unlike states.", "The two faces' tops are bound in unlike ways, so their difference includes a change of path.", "In RPBE the reactant lies above the free molecule at this structure, so barriers and rates from that state mean little there."], "doubts": ["The barrier to getting through the layer from the gas has no estimate here, and may be what limits this step.", "Some of these results are doubtful; see the notes after them."], "notes_on_the_results": {"doubts": ["In rev-vdW-DF2 1 of 5 starts of Ti(CH3)Cl3* didn't stay as they were. The lowest of those moved an atom of the surface by 2.3 Å, 0.44 eV above the given state.", "In rev-vdW-DF2 1 of 5 starts of Ti(CH3)Cl3* on the clean face didn't stay as they were. The lowest of those became TiCl3* + CH3*, 0.35 eV below the given state, which may be short-lived.", "Cl*, with the layer, moves an atom of the slab by about 1.15 Å, so it doesn't simply lie on the face as that was cut."]}, "run_times": ["a search for a fragment's layers with the learned potential PET-MAD (90 atoms): 1,979 s on 16 vCPUs (AMD EPYC).", "anneals by molecular dynamics, and relaxations with a learned potential, and not DFT (80 atoms): 102 s on one shared H100.", "relaxations with a learned potential, and not DFT (80 atoms): 1 s on one shared H100.", "rev-vdW-DF2 relaxation of a slab in our DFT code, 5 runs (80 atoms): 59 to 332 s each on 16 vCPUs (AMD EPYC, Intel Xeon).", "rev-vdW-DF2 single point on a slab in our DFT code, with a search for lower electronic states, 4 runs (80 to 88 atoms): 53 to 423 s each on 16 vCPUs (AMD EPYC, Intel Xeon).", "a search for a fragment's poses with the learned potential PET-MAD (80 atoms): 758 s on 16 vCPUs (AMD EPYC).", "a search for a step's saddles with the learned potential PET-MAD, 2 runs (80 to 88 atoms): 1,288 to 2,208 s each on 16 vCPUs (AMD EPYC).", "a search for a fragment's poses among spectators with the learned potential PET-MAD (88 atoms): 1,225 s on 16 vCPUs (Intel Xeon).", "rev-vdW-DF2 search for a saddle and its ends in our DFT code, with the learned potential PET-MAD choosing the steps (88 atoms): 505 s on 16 vCPUs (AMD EPYC).", "r²SCAN+rVV10 single point on a slab in our DFT code, with a search for lower electronic states, 2 runs (80 to 88 atoms): 117 to 186 s each on 16 vCPUs (AMD EPYC).", "optB88-vdW single point on a slab in our DFT code, with a search for lower electronic states, 2 runs (80 to 88 atoms): 86 to 125 s each on 16 vCPUs (Intel Xeon).", "RPBE single point on a slab in our DFT code, with a search for lower electronic states, 2 runs (80 to 88 atoms): 54 to 69 s each on 16 vCPUs (AMD EPYC, Intel Xeon).", "rev-vdW-DF2 force constants of an adsorbate by finite differences in our DFT code, 2 runs (88 atoms): 367 to 411 s each on 16 vCPUs (AMD EPYC)."]}